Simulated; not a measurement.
{"formula": "K2SiO3", "space_group": "P2_1/c", "property": "relaxed structure and ground state", "method": {"name": "MS2", "program": "VASP 6.6.1", "in_general": "The crystal is relaxed with density functional theory in VASP, a plane-wave PAW code, using MS2, a meta-GGA functional, with spin. DFT starts from a learned potential's guess (PET-MAD or PET-OMat) where that lies near the starting structure, and from the starting structure too where the guess goes far. A few collinear magnetic orders are tried wherever a moment survives, and the relaxation keeps the starting symmetry unless such an order lowers it. All this is at 0 K, for perfectly ordered crystals, without zero-point energy, spin–orbit coupling, a Hubbard U or long-range dispersion forces. VASP gives the energies, forces and stresses, and our own optimiser moves the atoms and the cell, with the stress corrected for the finite cutoff. In our tests, runs on one structure settled in states up to 0.17 eV per atom apart, and volumes were up to 8% too small."}, "structure": {"cell": {"a": 6.263, "b": 12.819, "c": 15.724, "beta": 107.3}, "sites": [["K", "4e", 0.0184, 0.1118, 0.4185], ["K", "4e", 0.1085, 0.1197, 0.861], ["K", "4e", 0.1152, 0.6965, 0.3003], ["K", "4e", 0.2733, 0.5839, 0.5281], ["K", "4e", 0.3461, 0.5051, 0.7805], ["K", "4e", 0.4256, 0.6452, 0.9967], ["Si", "4e", 0.1721, 0.1207, 0.6365], ["Si", "4e", 0.2723, 0.1506, 0.1029], ["Si", "4e", 0.4672, 0.2449, 0.287], ["O", "4e", 0.0625, 0.5859, 0.8512], ["O", "4e", 0.1014, 0.0616, 0.1145], ["O", "4e", 0.1286, 0.237, 0.5848], ["O", "4e", 0.2789, 0.7331, 0.6557], ["O", "4e", 0.2851, 0.0432, 0.5822], ["O", "4e", 0.3034, 0.1948, 0.3375], ["O", "4e", 0.351, 0.1439, 0.7379], ["O", "4e", 0.3935, 0.1307, 0.0284], ["O", "4e", 0.4705, 0.169, 0.2005]], "relaxed_in": "MS2", "starting_structure": "a measured one from the Crystallography Open Database", "before_relaxation": {"space_group": "P2_1/c", "cell": {"a": 6.27, "b": 12.808, "c": 15.788, "beta": 107.47}, "sites": [["K", "4e", 0.0203, 0.1136, 0.4194], ["K", "4e", 0.1092, 0.1185, 0.8619], ["K", "4e", 0.1189, 0.6938, 0.3005], ["K", "4e", 0.2738, 0.5856, 0.5283], ["K", "4e", 0.3442, 0.5062, 0.7802], ["K", "4e", 0.4253, 0.645, 0.9961], ["Si", "4e", 0.1718, 0.1206, 0.6372], ["Si", "4e", 0.2729, 0.1506, 0.1034], ["Si", "4e", 0.467, 0.245, 0.2875], ["O", "4e", 0.0604, 0.5869, 0.8501], ["O", "4e", 0.1018, 0.0627, 0.1131], ["O", "4e", 0.1327, 0.2363, 0.5846], ["O", "4e", 0.28, 0.7324, 0.655], ["O", "4e", 0.2825, 0.0426, 0.5838], ["O", "4e", 0.3049, 0.1966, 0.3375], ["O", "4e", 0.3492, 0.1441, 0.7373], ["O", "4e", 0.3991, 0.1306, 0.0325], ["O", "4e", 0.4681, 0.1689, 0.2026]]}}, "values": {"volume_Å3_per_atom": 16.74, "density_g_per_cm3": 2.55, "formation_energy_eV_per_atom": -2.369, "band_gap_eV": 4.27, "least_direct_gap_eV": 4.28, "magnetic_order": "none"}, "measured": ["Measured at an unlisted temperature: a = 6.270 Å, b = 12.808 Å, c = 15.788 Å and β = 107.47° (Revue de Chimie Minerale 18, 593, 1981; COD 1530995). The relaxed volume is 0.3% smaller. In the measured cell, the relaxed fractional coordinates put every atom within 0.07 Å of its measured place."], "notes_on_the_results": {"notes": ["Relaxed K₂SiO₃: space group P2_1/c, 72 atoms in the primitive cell, 16.74 Å³ per atom, 2.55 g/cm³", "Neighbours: K1 has 6 O at 2.70 to 2.97 Å. K2 has 6 O (5 at 2.71 to 2.81 and 1 at 3.22 Å). K3 has 6 O at 2.62 to 2.95 Å [2 more O at 3.47 to 3.54 Å]. K4 has 5 O at 2.57 to 2.85 Å [1 more O at 3.48 Å]. K5 has 6 O at 2.58 to 2.78 Å [1 more O at 3.48 Å]. K6 has 8 O at 2.73 to 3.60 Å, 2 K at 3.37 and 3.45 Å and 1 Si at 3.51 Å [1 more O at 4.11 Å]. Si1, Si2 and Si3 have 4 O at 1.60 to 1.68 Å [SiO₄ tetrahedron, angles 103 to 118°]. O1 and O5 have 1 Si at 1.60 to 1.61 Å and 5 K at 2.58 to 3.22 Å. O2 and O6 have 1 Si at 1.61 Å and 5 K at 2.70 to 2.86 Å. O3 has 2 Si at 1.68 Å (133° apart) and 5 K (2 at 2.82 to 2.97 and 3 at 3.48 to 3.60 Å). O4 has 1 Si at 1.60 Å and 5 K (4 at 2.74 to 2.90 and 1 at 3.30 Å). O7 and O9 have 2 Si at 1.68 Å (130 to 131° apart) and 2 K at 2.62 to 2.81 Å. O8 has 1 Si at 1.60 Å and 4 K at 2.57 to 3.16 Å. The shortest Si–Si distance is 3.04 Å and K–Si 3.23 Å.", "Formation energy: −2.369 eV per atom, from bcc K (space group Im-3m), Si (space group Fd-3m) and O₂ molecules.", "Magnetism: no moments survive from a start with parallel spins.", "Band gap (MS2): 4.27 eV, indirect, from the zone-boundary point k = (0, 0.5, 0.5) to Γ. The least direct gap is 4.28 eV, at Γ. Here k is in the reciprocal axes of the conventional cell."]}, "run_times": {"this_calculation": ["The learned potential PET-MAD, first guess at the structure, which DFT may not use (72 atoms): 20 s on 4 vCPUs (AMD EPYC).", "VASP, MS2 single point, 2 runs (72 atoms): 23 min (4 k-points, spin-polarised, light settings) and 31 min (20 k-points) on 16 vCPUs (AMD EPYC).", "The learned potential PET-OMat, finite-difference Hessian to precondition DFT's relaxation (72 atoms): 30 s on 4 vCPUs (AMD EPYC).", "VASP, MS2 relaxation (72 atoms, 4 k-points, 5 steps): 45 min on 16 vCPUs (AMD EPYC).", "VASP, MS2 single point with band energies (72 atoms, 8 k-points, bands at 57 k-points): 1.7 h on 16 vCPUs (Intel Xeon).", "Together these used 54 vCPU-hours."]}}